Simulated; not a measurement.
{"formula": "Sc2Pt3Cu2", "space_group": "C2/m", "property": "orbital make-up of the electronic states", "method": {"name": "r²SCAN, with Löwdin's projections of the states", "program": "our DFT code", "known_error": "In our tests on 61 crystals, our DFT code and VASP agreed within 0.05 eV on a centre and 1 point on a share nine times in ten, but another choice of orbitals often changes a share by 10 to 60% of itself, and typically moves a centre by 0.1 eV, or by 0.3 for an early metal's d and 0.7 for a metal's p."}, "notes": ["Our DFT code projects the states on free atoms' orbitals, made orthogonal by Löwdin's method, and our own script averages over energy, so counts and shares are approximate.", "A shell's centre is the mean energy of the middle 80% of its filled states, over all its element's atoms, and its marks are the means around their 10% and 90% points. Its count includes its share of the bonds, so a formally empty shell has one too.", "Energies are from the Fermi level, and states are counted down to −12 eV, or −17 for Sc 3d. A shell may have gaps between its marks, so its centre is a mean and needn't be a level. Weight in a distant band can pull a mark far out, and the centre too.", "Densities of states are of both spins, and are converged to about 5%, except beside narrow peaks and in dips. Those at the Fermi level are averaged over about 0.1 eV, so beside a steep edge they take in its tail.", "The rest of the states lies in shells that aren't named, such as most elements' outer s, or in no orbital, as between the atoms. Most metals' empty p shells aren't projected on, so their neighbours' counts and shares take in part of that weight.", "The d shell of Sc is wide enough to take in part of the neighbours' states, so its weight in the filled states and at the Fermi level can be too high.", "These states are calculated without spin–orbit coupling, which would split Pt 5d."], "values": {"filled_shells": {"Sc 3d": {"electrons_per_atom": 1.8, "centre_eV": -3.03, "lower_mark_eV": -5.4, "upper_mark_eV": -0.5}, "Pt 5d": {"electrons_per_atom": 9.1, "centre_eV": -3.51, "lower_mark_eV": -5.1, "upper_mark_eV": -1.6}, "Cu 3d": {"electrons_per_atom": 9.8, "centre_eV": -2.67, "lower_mark_eV": -4.3, "upper_mark_eV": -1.6}}, "states_at_the_fermi_level_per_eV_per_atom": 0.42, "mean_states_per_eV_per_atom_in_ranges_from_the_fermi_level": {"−1.5 to 0 eV": 0.55, "−0.3 to 0 eV": 0.4, "0 to 0.3 eV": 0.43, "0 to 1.5 eV": 0.44}, "shares_at_the_fermi_level_percent": {"Sc 3d": 33, "Pt 5d": 21, "Cu 3d": 7, "the rest": 38}, "states_at_the_fermi_level_per_eV_per_atom_of_its_element": {"Sc 3d": 0.49, "Pt 5d": 0.21, "Cu 3d": 0.11}}, "structure": {"cell": {"a": 7.84, "b": 4.521, "c": 7.281, "beta": 120.29}, "sites": [["Sc", "4i", 0.2539, 0, 0.8271], ["Pt", "2a", 0, 0, 0], ["Pt", "4i", 0.4585, 0, 0.2772], ["Cu", "4i", 0.1893, 0, 0.406]], "relaxed_in": "r²SCAN", "starting_structure": "a calculated one from the Alexandria database"}, "ground_state": {"method": "r²SCAN", "program": "our DFT code", "energy_above_hull_meV_per_atom": 106, "magnetic_order": "none"}, "notes_on_the_results": {"notes": ["Within 1.5 eV of the Fermi level the density of states, per eV and atom and averaged over about 0.1 eV, is highest (1.41) at the lower end of that range. Within 1.5 eV of the Fermi level it is lowest (0.36) at +1.20 eV."]}, "run_times": {"this_property": ["Our DFT code, r²SCAN single point with density of states (7 atoms, 10×10×10 k-mesh, 18×18×18 k-mesh for the density of states): 42 s on 16 vCPUs (AMD EPYC)."]}}